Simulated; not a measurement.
{"material": "amorphous Si₁₆Se₈₄", "family": "selector and phase-change alloys", "design": {"base": "Se", "second": "Si", "second_percent": 16, "third": null, "third_percent": 0, "fourth": null, "fourth_percent": 0}, "nominal_atomic_percent": {"Se": 84.0, "Si": 16.0}, "method": "One cell of this glass, which learned potentials quenched from the melt and DFT then relaxed. One cell's values scatter about the glass's. The melts were cooled under a load, which was chosen to bring six trial glasses near their measured densities. So fast a quench leaves more disorder than a real glass has, and the composition may really crystallise or unmix. VASP then calculated the cells in r²SCAN+rVV10 at one k-point, without spin. A cell counts as relaxed if no force is over 0.15 eV/Å. A learned potential proposes how the ions follow a strain or a field, and directions in which it slides are pinned. That can leave one cell's modulus a fifth too high. The moduli are Voigt's averages, an upper bound. Neighbours are counted within 0.4 Å of the sum of their covalent radii but not across four-membered rings, and their means are over the atoms. The mean bond length averages each kind of bond's median. The formation energy is from the elements' crystals and molecules, whose runs had their own cutoff and k-meshes, with no correction. The electrons' responses are plain r²SCAN's. The spectrum is of independent electrons on a finer mesh, with the empty bands raised by HSE06's shift. Tauc's line is fitted where α is 100,000 to 400,000 per cm. The index is at 1550 nm, from that spectrum alone. The index leaves out the defects' absorption, below the Tauc gap or under 0.25 eV in r²SCAN. A nearly gapless cell's index can be a fifth from the others'.", "check_against_measurements": {"summary": "Against measurements on chalcogenide films and glasses, this method's mean error, and its root-mean-square error in a change, were: density 3% low and 4% (32 cases, and 1 with no value); Young's modulus 14% low and 20% (32 cases); index 7% high and 11% (18 cases); dielectric constant κ 4% high and 24% (8 cases, and 2 with no value); Tauc gap 22% low and 29% (27 cases). Over amorphous materials of all sorts, they were 1% high and 2% for 50 bond lengths, and 1% high and 13% for 53 coordination numbers. Between like materials the Tauc gap did no better than predicting no change. There were too few cases to judge dielectric constant κ. No formation energy or thermal conductivity was compared.", "properties": {"density": {"bar": "met", "least_change_taken_as_resolved": "10%"}, "Young's modulus": {"bar": "missed, with an error in a change of 20%, against a bar of 13% and 44% for predicting no change", "least_change_taken_as_resolved": "22%"}, "refractive index": {"bar": "missed, with an error in a change of 11%, against a bar of 3.5% and 22% for predicting no change", "least_change_taken_as_resolved": "13%"}, "mean bond length": {"bar": "missed, with an error in a change of 2.7% among films, against a bar of 2% and 22% for predicting no change", "least_change_taken_as_resolved": "4%"}, "mean coordination number": {"bar": "missed, with an error in a change of 13% (15% among films), against a bar of 10% and 69% for predicting no change", "least_change_taken_as_resolved": "17%"}}, "failed": {"Tauc gap, between like materials": "an error in a change of 29%, against a bar of 9% and 24% for predicting no change"}}, "atoms_in_the_cell": {"Se": 84, "Si": 16}, "density_g_per_cm3": 3.626, "youngs_modulus_gpa": 9.129, "mean_coordination": 2.32, "mean_bond_length_angstrom": 2.323, "formation_energy_ev_per_atom": -0.147, "bulk_modulus_gpa": 6.855, "shear_modulus_gpa": 3.572, "failures": [], "structure_from_the_learned_potential": {"cubic_cell_side_angstrom": 14.639, "positions_angstrom": {"Se": [[4.985, 9.25, 8.896], [0.972, 11.107, 0.337], [14.187, 8.409, 6.109], [13.959, 12.478, 13.851], [1.582, 5.82, 8.161], [11.025, 13.731, 1.435], [7.661, 14.384, 13.656], [2.415, 10.697, 5.46], [13.067, 8.035, 8.104], [10.851, 12.612, 11.777], [5.259, 11.134, 0.807], [8.575, 7.909, 0.956], [4.347, 8.626, 3.502], [14.554, 0.039, 14.08], [11.874, 1.706, 12.072], [9.19, 11.317, 5.761], [11.207, 9.242, 2.918], [11.318, 3.258, 6.7], [7.127, 5.51, 12.969], [8.254, 2.622, 11.314], [10.545, 0.106, 4.759], [1.93, 7.575, 9.737], [1.898, 1.437, 4.115], [13.067, 6.002, 0.297], [1.795, 12.378, 3.861], [5.469, 6.593, 3.27], [0.745, 10.344, 6.978], [13.308, 14.527, 5.956], [7.485, 14.444, 6.672], [9.961, 3.814, 0.168], [12.043, 11.534, 8.202], [4.608, 14.602, 2.027], [10.492, 5.319, 5.925], [7.592, 13.369, 3.058], [9.265, 12.245, 1.804], [6.42, 13.882, 11.739], [12.867, 12.733, 2.504], [12.546, 12.546, 4.852], [10.437, 0.608, 9.043], [10.82, 4.435, 9.651], [8.219, 4.261, 1.719], [1.838, 6.934, 13.441], [5.122, 6.07, 0.996], [6.629, 9.014, 12.597], [1.271, 0.603, 12.18], [4.33, 10.935, 10.432], [0.834, 5.459, 3.233], [9.257, 2.078, 4.279], [7.076, 10.916, 14.041], [14.305, 5.061, 11.393], [13.517, 8.95, 2.758], [4.371, 13.376, 12.689], [4.183, 13.903, 6.289], [5.098, 5.937, 6.321], [10.87, 5.175, 11.939], [5.814, 10.377, 2.999], [2.382, 0.616, 1.942], [12.043, 8.361, 11.497], [7.516, 3.34, 7.548], [5.312, 5.941, 8.696], [3.606, 14.1, 8.572], [3.355, 4.396, 11.188], [6.534, 1.801, 13.992], [8.44, 7.21, 10.063], [0.851, 3.486, 0.005], [6.876, 10.862, 6.261], [12.908, 3.075, 2.822], [0.205, 3.411, 6.179], [13.231, 3.85, 7.916], [0.7, 14.144, 7.071], [8.126, 7.862, 7.8], [13.743, 13.661, 10.136], [8.335, 10.998, 9.799], [10.16, 7.133, 2.634], [5.97, 1.856, 1.601], [12.423, 6.213, 4.858], [13.656, 10.097, 11.46], [10.19, 9.15, 12.723], [2.646, 12.094, 9.32], [11.154, 9.365, 7.924], [3.396, 0.907, 13.013], [3.678, 2.802, 7.731], [14.32, 9.193, 0.525], [5.672, 2.555, 4.676]], "Si": [[1.747, 6.021, 11.368], [5.459, 3.716, 6.606], [0.142, 5.39, 13.582], [3.428, 4.703, 8.939], [10.36, 2.351, 10.48], [7.096, 9.84, 8.276], [14.209, 4.485, 1.592], [8.962, 4.207, 12.779], [8.708, 13.426, 5.057], [7.351, 6.033, 0.549], [11.717, 14.479, 10.791], [2.124, 14.13, 5.298], [13.823, 4.437, 4.422], [8.457, 9.197, 11.21], [12.501, 11.757, 10.41], [7.566, 1.902, 5.776]]}}, "structure_relaxed_by_dft": {"cubic_cell_side_angstrom": 14.803, "positions_angstrom": {"Se": [[5.086, 9.471, 8.896], [0.848, 11.294, 0.396], [14.488, 8.419, 6.342], [13.998, 12.591, 14.009], [1.632, 5.86, 8.234], [11.182, 13.772, 1.643], [7.588, 14.512, 13.815], [2.481, 10.624, 5.519], [13.202, 8.116, 8.25], [10.947, 12.842, 11.848], [5.628, 11.322, 0.877], [8.796, 7.981, 1.052], [4.679, 8.753, 3.602], [14.562, 0.003, 14.341], [12.021, 1.762, 12.171], [9.364, 11.619, 5.891], [11.386, 9.371, 2.964], [11.36, 3.31, 6.893], [7.321, 5.644, 13.187], [8.393, 2.703, 11.454], [10.612, 0.245, 4.955], [1.86, 7.573, 9.871], [1.576, 1.126, 3.866], [13.193, 6.119, 0.216], [1.563, 12.163, 3.934], [5.857, 6.742, 3.431], [1.015, 10.253, 7.234], [13.486, 14.704, 6.033], [7.439, 14.705, 6.707], [10.154, 3.808, 0.103], [12.252, 11.643, 8.325], [4.65, 14.727, 2.038], [10.549, 5.335, 5.953], [7.723, 13.62, 3.132], [9.35, 12.358, 1.958], [6.283, 13.778, 12.022], [12.94, 12.698, 2.783], [12.595, 12.69, 5.123], [10.557, 0.718, 9.137], [10.956, 4.563, 9.792], [8.445, 4.243, 1.672], [1.831, 6.874, 13.558], [5.413, 6.117, 1.203], [6.704, 9.301, 12.727], [1.179, 0.503, 12.489], [4.491, 11.274, 10.315], [0.711, 5.552, 3.232], [9.29, 2.118, 4.316], [7.48, 10.954, 14.335], [14.489, 4.955, 11.509], [13.686, 9.01, 2.789], [4.265, 13.279, 13.063], [4.188, 13.941, 5.851], [5.161, 6.131, 6.423], [11.036, 5.256, 12.087], [6.111, 10.525, 3.059], [2.378, 0.393, 1.758], [12.092, 8.568, 11.553], [7.56, 3.451, 7.605], [5.348, 6.083, 8.806], [3.831, 14.322, 8.155], [3.389, 4.382, 11.242], [6.496, 1.79, 14.122], [8.418, 7.368, 10.236], [0.704, 3.488, 0.063], [7.068, 11.026, 6.332], [12.856, 3.262, 2.822], [0.049, 3.407, 6.133], [13.344, 3.972, 7.934], [0.757, 14.259, 7.041], [8.252, 7.988, 7.957], [13.856, 13.856, 10.208], [8.477, 11.148, 9.873], [10.364, 7.235, 2.751], [5.974, 1.816, 1.595], [12.517, 6.3, 5.062], [13.716, 10.287, 11.666], [10.272, 9.3, 12.858], [2.847, 12.436, 9.141], [11.338, 9.489, 7.954], [3.34, 0.681, 13.299], [3.762, 2.918, 7.722], [14.518, 9.275, 0.577], [5.771, 2.772, 4.664]], "Si": [[1.741, 5.974, 11.474], [5.536, 3.898, 6.625], [0.094, 5.375, 13.705], [3.501, 4.776, 9.006], [10.504, 2.456, 10.598], [7.237, 9.994, 8.347], [14.239, 4.592, 1.587], [9.115, 4.289, 12.915], [8.779, 13.696, 5.161], [7.615, 6.088, 0.613], [11.843, 14.707, 10.869], [2.012, 14.074, 5.133], [13.867, 4.553, 4.433], [8.529, 9.382, 11.341], [12.624, 11.946, 10.535], [7.595, 2.0, 5.825]]}}, "run_times": ["melt and quench on a learned NEP in LAMMPS, and an anneal on PET-MAD-S 1.6, 6 runs (100 atoms): 663 to 718 s each on 4 vCPUs (Intel Xeon).", "r²SCAN+rVV10 relaxation in VASP, 6 runs (100 atoms): 572 to 1,681 s each on 16 vCPUs (AMD EPYC, Intel Xeon).", "r²SCAN response to a field in VASP, 4 runs (100 atoms): 1,222 to 3,058 s each on 16 vCPUs (AMD EPYC, Intel Xeon).", "r²SCAN+rVV10 force constants in VASP, 4 runs (100 atoms): 695 to 868 s each on 16 vCPUs (AMD EPYC, Intel Xeon).", "r²SCAN+rVV10 elastic constants in VASP, 6 runs (100 atoms): 772 to 1,872 s each on 16 vCPUs (AMD EPYC, Intel Xeon).", "HSE06 levels in VASP, 4 runs (100 atoms): 186 to 275 s each on 16 vCPUs (AMD EPYC).", "r²SCAN optical spectrum in VASP, 4 runs (100 atoms): 591 to 948 s each on 16 vCPUs (AMD EPYC)."]}